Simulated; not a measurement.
{"material": "amorphous Zn₀.₈Sr₀.₂O₁ on GaN", "family": "amorphous insulators on GaN and silicon carbide", "design": {"channel": "GaN", "host": "Zn", "guest": "Sr", "share": 0.2, "nitrogen": 0}, "what": "one cell of amorphous Zn₀.₈Sr₀.₂O₁", "formula": "Sr13Zn52O65", "method": "Quenched from the melt with the learned potential PET-MAD, which also gave the vibrations, and relaxed with its cell in r²SCAN (our DFT code). The gap with vibrations is from one snapshot, so its difference from the gap at rest is noisy. A gap is at Γ. It passes over one filled level for every 20 anions, and up to as many empty ones that are spread over fewer than ten atoms. The optical permittivity is from r²SCAN in VASP.", "check_against_measurements": {"summary": "Barriers for holes were compared with 18 photoemission values from three groups, mostly of simple oxides on GaN. A change of insulator within one group's values was 0.63 eV off, against 1.03 eV for predicting no change, but among the metal oxides alone it was hardly better than predicting no change. Barriers for electrons failed the same check (1.6 eV off, no better than no change), and oxynitrides, the interface's own dipole and the other properties are unchecked.", "properties": {"barrier for holes": {"bar": "missed, with an error in a change of 0.63 eV, where 0.5 was allowed and predicting no change gives 1.03", "least_change_taken_as_resolved": "0.65 eV"}}, "failed": {"barrier for electrons": "an error in a change of 1.63 eV, against a bar of 0.50 and 1.60 for predicting no change"}}, "known_limit": "Against 12 measured cases on GaN and SiC, ten of this method's conduction edges were within about 0.8 eV, as often high as low. MgO's was about 3 eV too low, and that of an oxide of Al and Ti 1.5 eV too high. So a change in the barrier for electrons between insulators was no better than predicting none.", "caveats": ["By our own rule, a cell is partly crystallised if its cations' strongest Bragg peak is over half a perfect crystal's. Glassy ones have 0.15 to 0.4 of it, and some lie between.", "The hybrid's gaps of these glasses can miss those of real films by about 2 eV either way. Silica's is 9.9 eV against a measured 8.9 (Afanas'ev and Stesmans, 2000), and MgO's barriers on GaN are 2.3 eV for holes and 0.1 for electrons, against a measured 1.2 and 2.8 (Supardan and colleagues, 2019)."], "quench_ps": 14.7, "partly_crystallised": false, "density_g_cm3": 5.199, "optical_permittivity_zz": 3.933, "gap_ev": {"r2scan": 1.701, "hse06": 2.857, "dielectric_dependent_pbe0": 3.619, "dielectric_dependent_pbe0_with_vibrations": 3.53}, "cations": {"Sr": {"anions_around": 6.231, "median_bond_angstrom": 2.562}, "Zn": {"anions_around": 3.827, "median_bond_angstrom": 1.969}}, "largest_force_left_ev_angstrom": 0.252, "structure_from_learned_potential": {"lattice_angstrom": [[12.303, 0.0, 0.0], [0.0, 12.303, 0.0], [0.0, 0.0, 12.303]], "sites_fractional": [["O", 0.5518, 0.1629, 0.9098], ["O", 0.692, 0.0581, 0.0892], ["Sr", 0.807, 0.884, 0.6868], ["O", 0.6298, 0.8399, 0.5402], ["O", 0.6352, 0.3819, 0.4117], ["Zn", 0.5382, 0.5799, 0.9246], ["Zn", 0.4442, 0.6056, 0.4957], ["Zn", 0.7926, 0.9912, 0.9546], ["O", 0.3616, 0.355, 0.3776], ["Sr", 0.9496, 0.5765, 0.4663], ["O", 0.244, 0.746, 0.8234], ["Zn", 0.4924, 0.3702, 0.455], ["Zn", 0.7007, 0.2507, 0.4563], ["Zn", 0.0988, 0.1611, 0.0933], ["O", 0.9103, 0.0708, 0.6833], ["Sr", 0.1084, 0.541, 0.2056], ["O", 0.9633, 0.1803, 0.4107], ["Zn", 0.5146, 0.854, 0.1874], ["Zn", 0.6543, 0.9916, 0.4714], ["O", 0.327, 0.1753, 0.8047], ["Zn", 0.0869, 0.9155, 0.0893], ["Sr", 0.9767, 0.1958, 0.83], ["Sr", 0.938, 0.5576, 0.76], ["Sr", 0.3232, 0.3349, 0.1828], ["O", 0.8137, 0.6992, 0.0008], ["O", 0.1797, 0.9368, 0.9694], ["Zn", 0.4756, 0.8989, 0.6199], ["O", 0.2253, 0.4068, 0.5606], ["O", 0.5237, 0.2983, 0.1423], ["Zn", 0.198, 0.5824, 0.5612], ["Zn", 0.5556, 0.0334, 0.0145], ["O", 0.1698, 0.5938, 0.3993], ["O", 0.0152, 0.6633, 0.9168], ["O", 0.0754, 0.9018, 0.5335], ["O", 0.4499, 0.2983, 0.5906], ["O", 0.1486, 0.4765, 0.8302], ["Zn", 0.23, 0.9054, 0.5791], ["O", 0.3987, 0.5594, 0.8509], ["Zn", 0.7237, 0.6855, 0.8781], ["Sr", 0.8597, 0.0151, 0.1932], ["Zn", 0.8785, 0.1264, 0.5364], ["Zn", 0.0297, 0.7724, 0.6267], ["O", 0.0613, 0.0455, 0.1764], ["Zn", 0.6092, 0.6483, 0.2982], ["Zn", 0.8934, 0.3656, 0.1237], ["Zn", 0.7587, 0.1994, 0.0432], ["Zn", 0.931, 0.6092, 0.0455], ["O", 0.9775, 0.3898, 0.5309], ["O", 0.744, 0.3611, 0.0439], ["O", 0.1308, 0.7838, 0.1746], ["O", 0.0648, 0.6236, 0.6283], ["O", 0.8861, 0.7573, 0.5376], ["O", 0.579, 0.5787, 0.5803], ["Zn", 0.8131, 0.5384, 0.2575], ["Zn", 0.3765, 0.0109, 0.4261], ["Zn", 0.6833, 0.5366, 0.7024], ["O", 0.2817, 0.5253, 0.1286], ["Zn", 0.1517, 0.8792, 0.8312], ["O", 0.394, 0.7586, 0.171], ["O", 0.6448, 0.7869, 0.2249], ["Zn", 0.8504, 0.3546, 0.6292], ["O", 0.4888, 0.787, 0.7333], ["Zn", 0.3188, 0.0396, 0.1748], ["O", 0.6818, 0.5597, 0.1797], ["Zn", 0.0944, 0.334, 0.6083], ["Zn", 0.5694, 0.8539, 0.8601], ["Zn", 0.7699, 0.398, 0.8976], ["O", 0.3408, 0.6166, 0.6056], ["Zn", 0.4709, 0.1456, 0.5777], ["Zn", 0.6121, 0.4292, 0.1215], ["O", 0.4688, 0.9972, 0.1526], ["Sr", 0.5725, 0.1412, 0.2442], ["O", 0.5154, 0.039, 0.6804], ["O", 0.9907, 0.4629, 0.0523], ["O", 0.353, 0.343, 0.9585], ["O", 0.1181, 0.221, 0.6984], ["O", 0.6705, 0.5138, 0.8541], ["O", 0.8762, 0.3688, 0.7905], ["O", 0.762, 0.2296, 0.594], ["O", 0.3614, 0.8736, 0.5132], ["Zn", 0.7384, 0.7482, 0.4765], ["O", 0.7338, 0.1545, 0.3413], ["Zn", 0.6016, 0.7208, 0.6488], ["Zn", 0.3056, 0.2758, 0.5083], ["Zn", 0.4152, 0.6037, 0.1806], ["Zn", 0.3689, 0.6794, 0.748], ["O", 0.8021, 0.9862, 0.5039], ["O", 0.7014, 0.9369, 0.8394], ["O", 0.8112, 0.1427, 0.9084], ["O", 0.1085, 0.2523, 0.9715], ["O", 0.2696, 0.161, 0.1004], ["Sr", 0.3293, 0.3898, 0.751], ["Zn", 0.9508, 0.8045, 0.926], ["O", 0.4597, 0.9494, 0.9201], ["Sr", 0.2716, 0.7718, 0.3208], ["O", 0.9979, 0.8492, 0.7655], ["O", 0.956, 0.8974, 0.3139], ["Sr", 0.6864, 0.1316, 0.7627], ["O", 0.3008, 0.1202, 0.5302], ["O", 0.89, 0.403, 0.2904], ["O", 0.7986, 0.5017, 0.6023], ["Sr", 0.3312, 0.8183, 0.994], ["Zn", 0.1561, 0.6271, 0.8542], ["O", 0.9322, 0.6342, 0.2114], ["Zn", 0.8558, 0.2394, 0.2987], ["O", 0.2812, 0.9772, 0.3101], ["O", 0.4636, 0.6125, 0.3449], ["Zn", 0.0909, 0.4044, 0.9494], ["Zn", 0.9173, 0.8877, 0.4574], ["Zn", 0.69, 0.5055, 0.485], ["Zn", 0.2641, 0.2064, 0.9445], ["Zn", 0.4876, 0.2713, 0.9933], ["Zn", 0.2311, 0.4472, 0.3977], ["Zn", 0.0188, 0.3301, 0.3862], ["Zn", 0.3481, 0.4977, 0.9899], ["Zn", 0.9901, 0.7733, 0.2358], ["Zn", 0.6869, 0.7052, 0.0963], ["O", 0.1408, 0.3627, 0.2981], ["O", 0.9193, 0.9204, 0.0204], ["Zn", 0.4406, 0.0723, 0.8238], ["Sr", 0.1005, 0.0407, 0.3631], ["O", 0.7463, 0.6207, 0.3903], ["O", 0.8891, 0.2109, 0.1463], ["O", 0.1906, 0.9776, 0.7099], ["Zn", 0.2404, 0.1279, 0.6845], ["O", 0.7408, 0.6957, 0.7272], ["O", 0.4948, 0.5242, 0.066], ["O", 0.5252, 0.0692, 0.4381], ["O", 0.5904, 0.7279, 0.9602], ["Zn", 0.0384, 0.9947, 0.6731]]}, "structure_after_r2scan": {"lattice_angstrom": [[12.42, 0.177, -0.039], [0.177, 12.148, -0.248], [-0.039, -0.248, 11.817]], "sites_fractional": [["O", 0.5426, 0.1601, 0.9412], ["O", 0.6921, 0.0485, 0.1034], ["Sr", 0.797, 0.9038, 0.6961], ["O", 0.6472, 0.8509, 0.5515], ["O", 0.6599, 0.3708, 0.3874], ["Zn", 0.538, 0.5587, 0.9059], ["Zn", 0.4392, 0.5726, 0.496], ["Zn", 0.7865, 0.9741, 0.9825], ["O", 0.3757, 0.3819, 0.3812], ["Sr", 0.9495, 0.5806, 0.4819], ["O", 0.2356, 0.7562, 0.8143], ["Zn", 0.5183, 0.4113, 0.3237], ["Zn", 0.6502, 0.2646, 0.512], ["Zn", 0.1067, 0.1602, 0.0631], ["O", 0.9157, 0.0367, 0.6224], ["Sr", 0.098, 0.549, 0.2045], ["O", 0.9368, 0.1914, 0.3916], ["Zn", 0.4891, 0.8661, 0.2203], ["Zn", 0.6638, 0.9845, 0.4388], ["O", 0.3429, 0.1922, 0.789], ["Zn", 0.1157, 0.9248, 0.127], ["Sr", 0.9471, 0.1779, 0.801], ["Sr", 0.9067, 0.5798, 0.7617], ["Sr", 0.3036, 0.3349, 0.1886], ["O", 0.7956, 0.5833, 0.9452], ["O", 0.2213, 0.9411, 0.0077], ["Zn", 0.4958, 0.8986, 0.6051], ["O", 0.2441, 0.3799, 0.5725], ["O", 0.5157, 0.3201, 0.1762], ["Zn", 0.1914, 0.5949, 0.5717], ["Zn", 0.5543, 0.0211, 0.0282], ["O", 0.1517, 0.5856, 0.4118], ["O", 0.0098, 0.6715, 0.9172], ["O", 0.1115, 0.8789, 0.5447], ["O", 0.512, 0.2735, 0.5888], ["O", 0.1706, 0.4758, 0.851], ["Zn", 0.2595, 0.8889, 0.6018], ["O", 0.387, 0.584, 0.8637], ["Zn", 0.7277, 0.7139, 0.8953], ["Sr", 0.8687, 0.0342, 0.2355], ["Zn", 0.8512, 0.131, 0.5128], ["Zn", 0.0405, 0.7883, 0.6631], ["O", 0.0556, 0.0693, 0.1663], ["Zn", 0.6158, 0.6563, 0.3224], ["Zn", 0.8823, 0.3592, 0.1289], ["Zn", 0.7453, 0.1895, 0.0347], ["Zn", 0.9242, 0.6004, 0.0321], ["O", 0.994, 0.3928, 0.5417], ["O", 0.7272, 0.3515, 0.0282], ["O", 0.1238, 0.7698, 0.1546], ["O", 0.0722, 0.632, 0.6651], ["O", 0.9049, 0.7742, 0.5627], ["O", 0.5802, 0.5684, 0.5668], ["Zn", 0.818, 0.5617, 0.2532], ["Zn", 0.3708, 0.0023, 0.4016], ["Zn", 0.6715, 0.5203, 0.6987], ["O", 0.2783, 0.5293, 0.145], ["Zn", 0.1777, 0.9084, 0.8537], ["O", 0.3774, 0.7623, 0.2002], ["O", 0.6182, 0.7836, 0.233], ["Zn", 0.8683, 0.3566, 0.6329], ["O", 0.4909, 0.7813, 0.7182], ["Zn", 0.3116, 0.0282, 0.1286], ["O", 0.679, 0.5571, 0.1906], ["Zn", 0.111, 0.315, 0.6027], ["Zn", 0.5628, 0.846, 0.8525], ["Zn", 0.7716, 0.4288, 0.9001], ["O", 0.3379, 0.5963, 0.6097], ["Zn", 0.4821, 0.1169, 0.5699], ["Zn", 0.615, 0.4332, 0.1115], ["O", 0.4641, 0.009, 0.1653], ["Sr", 0.582, 0.145, 0.2547], ["O", 0.5321, 0.0354, 0.695], ["O", 0.9834, 0.4455, 0.0562], ["O", 0.3554, 0.355, 0.9653], ["O", 0.1033, 0.1722, 0.6523], ["O", 0.621, 0.4412, 0.8218], ["O", 0.8985, 0.3791, 0.8051], ["O", 0.7691, 0.2391, 0.6232], ["O", 0.3728, 0.8715, 0.5026], ["Zn", 0.7701, 0.7848, 0.4563], ["O", 0.719, 0.1471, 0.407], ["Zn", 0.6145, 0.7153, 0.6305], ["Zn", 0.3688, 0.2886, 0.5074], ["Zn", 0.4052, 0.6059, 0.1998], ["Zn", 0.3668, 0.6924, 0.7425], ["O", 0.8039, 0.9272, 0.405], ["O", 0.7181, 0.8717, 0.8775], ["O", 0.7934, 0.1129, 0.8946], ["O", 0.0987, 0.2391, 0.9297], ["O", 0.2664, 0.1716, 0.08], ["Sr", 0.3429, 0.4114, 0.7542], ["Zn", 0.9795, 0.8248, 0.9374], ["O", 0.4577, 0.943, 0.9238], ["Sr", 0.2216, 0.7963, 0.3313], ["O", 0.0184, 0.8913, 0.7965], ["O", 0.0179, 0.907, 0.3177], ["Sr", 0.6391, 0.2202, 0.7779], ["O", 0.3245, 0.132, 0.5159], ["O", 0.8891, 0.425, 0.3015], ["O", 0.798, 0.4946, 0.5985], ["Sr", 0.3495, 0.7825, 0.9957], ["Zn", 0.1446, 0.6305, 0.8328], ["O", 0.924, 0.6516, 0.1923], ["Zn", 0.7988, 0.2798, 0.3301], ["O", 0.2654, 0.9873, 0.2859], ["O", 0.486, 0.5749, 0.3427], ["Zn", 0.0598, 0.3975, 0.9195], ["Zn", 0.9616, 0.8822, 0.4608], ["Zn", 0.6999, 0.5038, 0.471], ["Zn", 0.2614, 0.2279, 0.9249], ["Zn", 0.4802, 0.2815, 0.0162], ["Zn", 0.2223, 0.436, 0.4155], ["Zn", 0.0033, 0.3343, 0.3796], ["Zn", 0.3325, 0.5113, 0.9948], ["Zn", 0.9717, 0.7987, 0.1962], ["Zn", 0.6144, 0.6766, 0.1027], ["O", 0.1407, 0.3442, 0.3078], ["O", 0.9069, 0.893, 0.0624], ["Zn", 0.4395, 0.0711, 0.8312], ["Sr", 0.1168, 0.0968, 0.3608], ["O", 0.7585, 0.6358, 0.4009], ["O", 0.8296, 0.224, 0.1754], ["O", 0.2173, 0.987, 0.7218], ["Zn", 0.2562, 0.1335, 0.6686], ["O", 0.7288, 0.6744, 0.7329], ["O", 0.4978, 0.5395, 0.069], ["O", 0.5213, 0.04, 0.421], ["O", 0.5748, 0.7134, 0.9528], ["Zn", 0.066, 0.0111, 0.6491]]}, "run_times": ["r²SCAN and HSE06 on the channel's crystal in our DFT code (4 atoms): 11 s on 16 vCPUs (Intel Xeon).", "melt, quench and vibrations of the glass with PET-MAD, 6 runs (130 atoms): 2,488 to 2,893 s each on 4 vCPUs (AMD EPYC).", "r²SCAN relaxation of the glass in our DFT code, 6 runs (130 atoms): 944 to 1,927 s each on 16 vCPUs (Intel Xeon).", "levels of the glass in our DFT code, once with HSE06 and twice with dielectric-dependent PBE0, 6 runs (130 atoms): 876 to 1,721 s each on 16 vCPUs (Intel Xeon).", "melt and quench of the insulator on the channel with PET-MAD, 10 runs (317 atoms): 658 to 2,556 s each on 16 vCPUs (AMD EPYC, Intel Xeon).", "r²SCAN relaxation of the stack in our DFT code, 10 runs (407 atoms): 626 to 1,497 s each on 16 vCPUs (Intel Xeon)."]}